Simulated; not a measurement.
{"formula": "Y2Pd2Cu15", "space_group": "R-3m", "property": "vacancy", "of": {"defect": "Y vacancy", "charge": 0}, "method": {"name": "r²SCAN supercell, relaxed in a fixed cell", "program": "dft", "known_error": "In 25 pure metals the vacancy's energy was 0.3 eV from the measured one on average and up to 1.1 eV off; no alloy or metallic compound was checked, and of magnetic compounds only two oxides, whose O vacancies were 0.3 and 0.9 eV too high."}, "notes": ["It is in a supercell of 76 atoms that repeats every 10.7 Å.", "In the compound the chemical potential of Y is at most its element's, and wherever it is lower, the vacancy costs less by as much."], "structure": {"cell": {"a": 8.567, "c": 12.295}, "sites": [["Y", "6c", 0, 0, 0.3388], ["Pd", "6c", 0, 0, 0.1065], ["Cu", "9d", 0.5, 0, 0.5], ["Cu", "18f", 0.2959, 0, 0], ["Cu", "18h", 0.1647, 0.8353, 0.4863]], "relaxed_in": "r²SCAN", "starting_structure": "a calculated one from the Alexandria database"}, "values": {"formation_energy_with_its_atom_put_in_its_element_eV": 3.9, "the_same_with_no_atom_moved_eV": 3.96, "element_as": "hcp Y (space group P6_3/mmc, ferromagnetic in r²SCAN, unlike the real metal; the moments lower that metal by about 40 meV per Y atom)", "change_of_net_moment_muB": 0.0}, "ground_state": {"method": "r²SCAN", "program": "dft", "energy_above_hull_meV_per_atom": 31, "magnetic_order": "none"}, "notes_on_the_results": {"notes": ["Relaxing moves the nearest atoms: 1 Pd by 0.06 Å inwards; 18 Cu by between 0.06 Å inwards and 0.04 Å outwards.", "A learned potential (PET-OMat) gave DFT its first guess, and found no other low minimum by pushing the atoms around this vacancy."]}, "run_times": {"this_property": ["The learned potential PET-OMat, relaxations of a supercell with a vacancy (75 atoms, 1 defect position): 32 s on 16 vCPUs (Intel Xeon).", "r²SCAN relaxation in a fixed cell, 2 runs (3×3×3 k-mesh): 98 s (75 atoms, 3 steps) and 2.3 min (76 atoms, 4 steps) on 16 vCPUs (Intel Xeon).", "r²SCAN single point, 5 runs: from 45 s (19 atoms, 700 k-points) to 2.6 min (75 atoms, 175 k-points) on 16 vCPUs, summing to 7.8 min.", "r²SCAN single point (19 atoms, 108 k-points): 25 s on 4 vCPUs (Intel Xeon).", "Together these used 3.3 vCPU-hours.", "Its runs, timed or not, include those on the perfect crystal, but not any shared ones behind its element's energy."]}}